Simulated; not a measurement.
{"formula": "RbPuO(AsO4)", "space_group": "C2/c", "property": "Bader charges", "method": {"name": "r²SCAN+U (U = 1 eV on Pu), with Bader's analysis of the density", "program": "our DFT code", "known_error": "In our tests on over 100 crystals, our DFT code's and VASP's mean charges of an element differed by 0.01 e in the median, and by about 0.3 e at most, in perchlorates, where our DFT code's match a calculation with all the electrons."}, "notes": ["Sites are numbered by element in the order of the structure's list, and are given only where an element's atoms differ by 0.05 e or more.", "A Bader charge is not an oxidation state: in a salt it's usually smaller, and in an alloy it also counts how the atoms share the space.", "Our own script averages the atoms' charges, and gives any maximum of the density on a bond between two like atoms of a non-metal or metalloid to those atoms.", "The values leave out spin–orbit coupling.", "The remaining notes are on the crystal's structure and ground state.", "r²SCAN+U can choose the wrong magnetic order, or give one to a crystal that really has none."], "caution": "The crystal's structure or ground state is in some doubt; see the notes after the results.", "values": {"mean_charges_e": {"Rb": 0.87, "Pu": 2.53, "As": 2.83, "O": -1.25}, "charges_of_unlike_sites_e": {"O1": -1.15, "O2": -1.27, "O3": -1.27}, "mean_basin_volumes_Å3": {"Rb": 25.0, "Pu": 16.8, "As": 8.0, "O": 17.0}}, "structure": {"cell": {"a": 7.514, "b": 10.011, "c": 7.964, "beta": 115.61}, "sites": [["Rb", "4e", 0, 0.3354, 0.25], ["Pu", "4a", 0, 0, 0], ["As", "4e", 0, 0.6888, 0.25], ["O", "4e", 0, 0.0623, 0.25], ["O", "8f", 0.084, 0.2135, 0.625], ["O", "8f", 0.1821, 0.4125, 0.8953]], "relaxed_in": "r²SCAN+U (U = 1 eV on Pu)", "starting_structure": "a calculated one from the Alexandria database"}, "ground_state": {"method": "r²SCAN+U", "program": "our DFT code", "energy_above_hull_meV_per_atom": 31, "magnetic_order": "ferromagnetic", "kind_of_order_is_decided_in_this_method": false}, "notes_on_the_results": {"notes": ["The remaining notes are on the crystal's structure and ground state.", "The ground state's moments on plutonium are the spins alone, without the orbital moments that spin–orbit coupling brings. The real moments on plutonium, and their order, may be quite different, or they may vanish.", "The magnetic order is undecided, since the lowest states are too close to rank with confidence."]}, "run_times": {"this_property": ["Our DFT code, r²SCAN+U single point with Bader charges (16 atoms, 180 k-points, spin-polarised): 82 s on 16 vCPUs (Intel Xeon)."]}}